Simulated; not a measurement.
{"formula": "ZrPoS", "space_group": "P3m1", "property": "electric field gradients and quadrupole couplings", "method": {"name": "r²SCAN+rVV10", "program": "dft", "known_error": "In our tests on 74 crystals, 83 quadrupole couplings of various elements lay typically 10% from the measured ones, and within 25% four times in five, though small ones can be far off."}, "notes": ["The gradients are for atoms at rest. Vzz is the tensor's principal value of largest size. A coupling is the size of eQVzz/h, for the isotope's tabulated quadrupole moment Q (Stone, IAEA, INDC(NDS)-0833, 2021).", "Spin–orbit coupling is left out, which can move the gradients at and beside Po. In our tests it moved some heavy elements' by next to nothing, and Bi's in Bi₂Se₃ by over half.", "We haven't compared a gradient at Po with measurement, so the known error doesn't cover it.", "The remaining notes are on the crystal's structure and ground state.", "Nearly all the compounds of Po from which the hull is built are copies of like elements' compounds, so a missing competing phase is likelier than usual."], "caution": "Some of these results are doubtful; see the notes after them.", "values": {"sites": {"Zr": {"Vzz_1e21_V_per_m2": -0.33, "asymmetry": 0.0, "isotope": "91Zr", "quadrupole_coupling_size_MHz": 1.39, "highest_NQR_line_MHz": 0.418}, "Po": {"Vzz_1e21_V_per_m2": -24.3, "asymmetry": 0.0}, "S": {"Vzz_1e21_V_per_m2": 0.48, "asymmetry": 0.0, "Vzz_axis": "along c", "isotope": "33S", "quadrupole_coupling_size_MHz": 0.8, "highest_NQR_line_MHz": 0.4}}}, "structure": {"cell": {"a": 3.855, "c": 6.491}, "sites": [["Zr", "1a", 0, 0, 0], ["Po", "1b", "1/3", "2/3", 0.3114], ["S", "1c", "2/3", "1/3", 0.8058]], "relaxed_in": "r²SCAN+rVV10", "starting_structure": "a guess, made by putting other elements into another crystal's structure, with its cell estimated from like compounds, by learned potentials and a fit to DFT's volumes"}, "ground_state": {"method": "r²SCAN+rVV10", "program": "dft", "energy_above_hull_meV_per_atom": 33, "magnetic_order": "none"}, "notes_on_the_results": {"notes": ["By Löwdin's projections, S's p orbital along the axis of Vzz holds 1.56 electrons, and the two across it 1.56 each on average. These counts move charge from anions to cations, so they compare only between sites with like neighbours, and to about 0.03 electron. In our tests an imbalance of under 0.2 electron followed the gradient poorly.", "At Zr and Po, a coarser mesh of k-points may change the gradient by up to a quarter, or by 0.04 × 10²¹ V/m² where it is small.", "The remaining notes are on the crystal's structure and ground state.", "Spin–orbit coupling takes the ground state's density of states at the Fermi level from 0.26 to 0.34 per eV per atom."]}, "run_times": {"this_property": ["r²SCAN+rVV10 single point with electric field gradients, 2 runs (3 atoms): 14 s (5,616 k-points) and 53 s (14,297 k-points) on 16 vCPUs (Intel Xeon).", "r²SCAN+rVV10 single point (3 atoms, 2,890 k-points): 50 s on 4 vCPUs (Intel Xeon).", "Together these used 21 vCPU-minutes."]}}